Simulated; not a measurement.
{"formula": "Rb2SeBr2Cl4", "space_group": "I4/mmm", "property": "effective masses", "method": {"name": "r²SCAN+rVV10 without spin–orbit coupling or phonons, as the bare bands' conductivity masses, averaged over each edge's carriers at 300 K", "program": "The DFT code and BoltzTraP2 26.3.1", "known_error": "In our tests against HSE06 with spin–orbit coupling, r²SCAN's mean masses were 8% off for the electrons of 12 semiconductors and 13% off for the holes of nine, which were mostly too light."}, "notes": ["A carrier's mass is the harmonic mean over directions.", "The distance to the next band is the least at one k-point, among the states within 0.1 eV of the edge.", "Coordinates of k are in the reciprocal axes of the conventional cell.", "The remaining notes are on the crystal's structure and ground state.", "The gap of a halide in r²SCAN+rVV10 is typically 25 to 35% too narrow, by our tests."], "values": {"electron_mass_mₑ": 0.48, "electron_masses_by_direction_mₑ": {"in the ab plane": 0.58, "along c": 0.36}, "electron_density_of_states_mass_mₑ": 1.2, "effective_density_of_conduction_states_at_300_K_per_cm3": 3.4e+19, "conduction_bottom_at": "zone-boundary point k = (0.5, 0, 0.5)", "distance_to_the_next_conduction_band_eV": 1.13, "hole_mass_mₑ": 1.5, "hole_masses_by_direction_mₑ": {"in the ab plane": 2.6, "along c": 0.78}, "hole_density_of_states_mass_mₑ": 1.7, "effective_density_of_valence_states_at_300_K_per_cm3": 5.7e+19, "valence_top_at": "zone-boundary point k = (0, 0, 1)", "distance_to_the_next_valence_band_eV": 0.61}, "structure": {"cell": {"a": 7.175, "c": 10.055}, "sites": [["Rb", "4d", 0, 0.5, 0.25], ["Se", "2a", 0, 0, 0], ["Br", "4e", 0, 0, 0.2558], ["Cl", "8h", 0.2381, 0.2381, 0]], "relaxed_in": "r²SCAN+rVV10", "starting_structure": "a calculated one from the Alexandria database"}, "ground_state": {"method": "r²SCAN+rVV10", "program": "dft", "energy_above_hull_meV_per_atom": 4, "magnetic_order": "none"}, "run_times": {"this_property": ["r²SCAN+rVV10 single point with band energies (9 atoms, 75 k-points, bands at 27 k-points): 10 s on 4 vCPUs (AMD EPYC).", "r²SCAN+rVV10 single point with band energies, 5 runs (9 atoms, 75 k-points): from 6 s (bands at 123 k-points) to 14 s (bands at 320 k-points) on 16 vCPUs (AMD EPYC), summing to 58 s.", "BoltzTraP2, band interpolation and Boltzmann transport (9 atoms, 3 bands, 515 irreducible k-points): 10 s on 4 vCPUs (Intel Xeon).", "Together these used 17 vCPU-minutes."]}}